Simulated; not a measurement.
{"formula": "CeNiC2", "space_group": "Amm2", "property": "a calculation that gave no result", "of": "relaxed structure and ground state", "method": {"name": "rev-vdW-DF2", "program": "VASP 6.6.1", "in_general": "The crystal is relaxed with density functional theory in VASP, a plane-wave PAW code, using rev-vdW-DF2, a nonlocal van der Waals functional, with spin. DFT starts from a learned potential's guess (PET-MAD or PET-OMat) where that lies near the starting structure, and from the starting structure too where the guess goes far. A few collinear magnetic orders are tried wherever a moment survives, and the relaxation keeps the starting symmetry unless such an order lowers it. All this is at 0 K, for perfectly ordered crystals, without zero-point energy, spin–orbit coupling or a Hubbard U. VASP gives the energies, forces and stresses, and our own optimiser moves the atoms and the cell, with the stress corrected for the finite cutoff."}, "notes": ["Its times may leave out other runs that it had begun."], "structure": {"relaxed_in": null, "starting_structure": "a calculated one from the Materials Project", "before_relaxation": {"space_group": "Amm2", "cell": {"a": 3.863, "b": 4.509, "c": 6.059}, "sites": [["Ce", "2a", 0, 0, 0], ["Ni", "2b", 0.5, 0, 0.3945], ["C", "4e", 0.5, 0.1526, 0.7037]]}}, "notes_on_the_results": {"notes": ["The electrons settled in another state when the bands were calculated."]}, "run_times": {"this_calculation": ["VASP, rev-vdW-DF2 single point, 14 runs: from 44 s (4 atoms, 504 k-points, light settings) to 14 min (8 atoms, 252 k-points, spin-polarised, light settings) on 16 vCPUs, summing to 64 min.", "The learned potential PET-OMat, finite-difference Hessian to precondition DFT's relaxation, 6 runs: from 10 s to 11 s (both of those: 4 atoms) on 4 vCPUs (AMD EPYC), summing to 65 s.", "VASP, rev-vdW-DF2 relaxation, 6 runs: from 5.0 min (4 atoms, 384 k-points, spin-polarised, 3 steps) to 22 min (4 atoms, 2,160 k-points, 5 steps) on 16 vCPUs, summing to 86 min.", "VASP, rev-vdW-DF2 single point with band energies (8 atoms, 1,080 k-points, bands at 208 k-points, spin-polarised): 34 min on 16 vCPUs (AMD EPYC).", "Together these used 49 vCPU-hours."]}}